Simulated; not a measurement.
{"formula": "Li3CeSc2Te6", "space_group": "C2/m", "property": "effective masses", "method": {"name": "r²SCAN+rVV10 without spin–orbit coupling or phonons, as the bare bands' conductivity masses, averaged over each edge's carriers at 300 K", "program": "The DFT code and BoltzTraP2 26.3.1", "known_error": "We have no test on magnets or on bands as narrow as its holes', whose masses depend strongly on the functional, and whose real carriers often hop as small polarons."}, "notes": ["A carrier's mass is the harmonic mean over directions.", "The distance to the next band is the least at one k-point, among the states within 0.1 eV of the edge.", "The masses are averaged over magnetic domains.", "Spin–orbit coupling on its heavy atoms can change the masses markedly.", "The moments are held in their order, which a real crystal may have lost at 300 K. Another order, even of nearly the same energy, can halve or double a heavy mass.", "Values are capped at 50 mₑ. A heavier mass is only rough, and the interpolation's noise can make it far too light.", "The remaining notes are on the crystal's structure and ground state.", "r²SCAN leaves the 4f electron of trivalent Ce at the Fermi level, which can make an insulator a metal. A partly filled 4f shell has several states in r²SCAN, and a calculation can end in one that is up to 0.1 eV per atom above the lowest.", "Beside the open 4f shell of trivalent Ce, Eu or Yb, the gap in r²SCAN+rVV10 usually opens at the 4f levels, and was 4 to 8 times too narrow in our tests on five oxides.", "r²SCAN+rVV10 can choose the wrong magnetic order, or give one to a crystal that really has none."], "caution": "Some of these results are doubtful; see the notes after them.", "values": {"electron_mass_mₑ": 0.62, "electron_masses_by_direction_mₑ": {"along b": 0.58, "normal to the bc plane": 0.58, "along c": 0.73}, "electron_density_of_states_mass_mₑ": 1.2, "effective_density_of_conduction_states_at_300_K_per_cm3": 3.5e+19, "distance_to_the_next_conduction_band_of_its_spin_eV": 0.0, "hole_mass_mₑ": "over 50", "hole_masses_by_direction_mₑ": {"at 5° from the normal to the bc plane": "over 50", "along b": "over 50", "at 5° from c": "over 50"}, "hole_density_of_states_mass_mₑ": 23, "effective_density_of_valence_states_at_300_K_per_cm3": 2.8e+21, "distance_to_the_next_valence_band_of_its_spin_eV": 0.59}, "structure": {"cell": {"a": 7.391, "b": 12.81, "c": 7.379, "beta": 109.61}, "sites": [["Li", "2a", 0, 0, 0], ["Li", "4g", 0, 0.3377, 0], ["Ce", "2d", 0, 0.5, 0.5], ["Sc", "4h", 0, 0.1674, 0.5], ["Te", "4i", 0.2293, 0, 0.7506], ["Te", "8j", 0.2392, 0.1772, 0.2507]], "relaxed_in": "r²SCAN+rVV10", "starting_structure": "a calculated one from the Alexandria database"}, "ground_state": {"method": "r²SCAN+rVV10", "program": "dft", "energy_above_hull_meV_per_atom": 28, "magnetic_order": "antiferromagnetic", "kind_of_order_is_decided_in_this_method": false}, "notes_on_the_results": {"notes": ["Holes: 1200 mₑ at 5° from the normal to the bc plane, 1900 along b and 3400 at 5° from c, with a harmonic mean of 1800. Their density-of-states mass, with all bands and valleys, is 23.0 mₑ. At the edge's own wavevector, the next band of its spin lies 0.76 eV lower. Among the states within 0.1 eV of the edge, that vertical distance falls to about 0.59 eV.", "The gap of these bands, 0.54 eV, is well under HSE06's, 1.47, so their edges may be other states than the real ones, or have other shapes.", "The conduction band may be cerium's 4f, which r²SCAN misplaces.", "The magnetic cell is twice as large as the crystal's primitive cell. That folds the bands, so the next band can be the same one, brought from another wavevector.", "The remaining notes are on the crystal's structure and ground state.", "The magnetic order is undecided, since the lowest states are too close to rank with confidence."]}, "run_times": {"this_property": ["r²SCAN+rVV10 single point with band energies, 6 runs (24 atoms, 60 k-points, spin-polarised): from 1.9 min (bands at 46 k-points) to 6.1 min (bands at 320 k-points) on 16 vCPUs, summing to 22 min.", "BoltzTraP2, band interpolation and Boltzmann transport (24 atoms, 12 bands, 669 irreducible k-points): 25 s on 4 vCPUs (AMD EPYC).", "Together these used 5.8 vCPU-hours."]}}